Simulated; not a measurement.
{"formula": "LuBiO2", "space_group": "R-3m", "property": "lattice thermal conductivity", "of": {"temperature_K": 300}, "method": {"name": "the phonons' Boltzmann equation with three-phonon, four-phonon and isotope scattering but none by electrons, and wave-like tunnelling between branches, on forces from r²SCAN", "program": "The DFT code, phono3py 4.13 and FourPhonon 1.3, with our own scripts for the force constants", "known_error": "In our test on six metals, against the lattice's part in published calculations that have the electrons' scattering, three came within 15% and three were about 2 to 4 times too high, and four carbides and nitrides that we checked for their high values were 4 to 9 times too high."}, "notes": ["The crystal is taken as perfectly ordered, and any mixing of its elements on one kind of site, as in a solid solution, would usually lower the conductivity, and greatly if their masses differ widely.", "The conductivity is a mean over directions, for the perfect lattice as it is at 0 K, whether or not that survives to this temperature.", "The force constants were fitted to the forces in 108 randomly displaced supercells, without the long-range forces of Born charges, which need a gap.", "In r²SCAN the crystal has no gap, or one of under 0.1 eV. Heat that electrons carry, which is most of a good metal's, is left out, and so is their scattering of phonons. In our test, InAs, InSb and black phosphorus, whose calculated gaps are under 0.1 eV, came within 13% of their measured conductivities. Cu, TiC and θ-TaN came within 15% of the lattice's part in published calculations that have that scattering, but W was 4 times as high. Al was about 2 to 3.5 times as high as published even without it. TiN, HfN, TaC and NbC, which were checked for their high values, were 4 to 9 times as high as published lattice parts.", "The strongest bonds set the cubic forces' share, which says little of a loosely held atom.", "The carriers' medians are weighted by the heat that each mode carries, and that of the free path needn't be the product of the other two. These medians follow whichever modes still carry the heat, so more scattering can raise them.", "Branches are counted from the lowest at each wavevector.", "The phonons' mesh has 3,969 wavevectors, and a listed mode's share of the heat is that of all its equivalent wavevectors together. The modes nearest Γ also stand for the longer waves that the mesh misses, so their shares, and those of the lowest frequencies, depend on the mesh.", "Tunnelling between branches is in the conductivity, and is left out of the shares of the heat and of the medians.", "The grains' walls are taken to scatter every phonon. The values by axis within one grain include tunnelling.", "The heat capacity and the diffusivity too are the vibrations' alone.", "The supercells' electrons are smeared by 0.2 eV, which weakens any anomaly that comes from the Fermi surface.", "Wavevectors q are in the reciprocal axes of the conventional cell.", "The vibrations are calculated without spin–orbit coupling, which can shift them with such heavy atoms."], "values": {"conductivity_W_per_m_K": 7.2, "conductivity_by_axis_W_per_m_K": {"a": 7.5, "b": 7.5, "c": 6.8}, "isotopically_pure_conductivity_W_per_m_K": 7.2, "conductivity_in_100_nm_grains_W_per_m_K": 5.6, "conductivity_by_axis_within_one_100_nm_grain_W_per_m_K": {"a": 5.9, "b": 5.9, "c": 5.1}, "frequency_below_which_heat_is_carried_in_100_nm_grains_cm-1": {"50%": 78, "90%": 296}, "percent_of_heat_by_the_lowest_three_branches_in_100_nm_grains": 45, "lattice_thermal_diffusivity_mm2_per_s": 3.5, "isochoric_heat_capacity_MJ_per_m3_K": 2.06, "heat_carriers": {"median_free_path_nm": 16, "median_speed_km_per_s": 2.2, "median_lifetime_ps": 8.1, "percent_of_heat_capacity_that_carries_half_the_heat": 5.2}, "frequency_below_which_heat_is_carried_cm-1": {"50%": 67, "90%": 263}, "percent_of_heat_by_frequency_cm-1": {"0 to 50": 33, "50 to 100": 36, "100 to 150": 15, "150 to 200": 6, "200 to 250": 0, "250 to 300": 3, "300 to 350": 4, "over 350": 4}, "percent_of_heat_by_branch": {"1": 19, "2": 21, "3": 11, "4": 10, "5": 20, "6": 9, "7 to 12": 10}, "modes_that_carry_the_most_heat": [{"branch": 2, "at": "q = (1/21, 0, 0)", "equivalent_wavevectors": 6, "frequency_cm-1": 14, "speed_km_per_s": 2.5, "lifetime_ps": 110, "percent_of_heat": 1.6}, {"branch": 1, "at": "q = (1/21, 0, 0)", "equivalent_wavevectors": 6, "frequency_cm-1": 8, "speed_km_per_s": 1.5, "lifetime_ps": 300, "percent_of_heat": 1.5}, {"branch": 1, "at": "q = (0, 1/21, 1/3)", "equivalent_wavevectors": 6, "frequency_cm-1": 15, "speed_km_per_s": 2.2, "lifetime_ps": 110, "percent_of_heat": 1.1}, {"branch": 2, "at": "q = (0, 0, 1/3)", "equivalent_wavevectors": 2, "frequency_cm-1": 8, "speed_km_per_s": 1.4, "lifetime_ps": 560, "percent_of_heat": 1.0}, {"branch": 1, "at": "q = (0, 0, 1/3)", "equivalent_wavevectors": 2, "frequency_cm-1": 8, "speed_km_per_s": 1.4, "lifetime_ps": 560, "percent_of_heat": 1.0}, {"branch": 1, "at": "q = (1/21, 0, 1/3)", "equivalent_wavevectors": 6, "frequency_cm-1": 17, "speed_km_per_s": 2.5, "lifetime_ps": 80, "percent_of_heat": 1.0}, {"branch": 3, "at": "q = (1/21, 0, 1/3)", "equivalent_wavevectors": 6, "frequency_cm-1": 31, "speed_km_per_s": 4.2, "lifetime_ps": 25, "percent_of_heat": 0.9}, {"branch": 3, "at": "q = (0, 1/21, 1/3)", "equivalent_wavevectors": 6, "frequency_cm-1": 32, "speed_km_per_s": 4.2, "lifetime_ps": 23, "percent_of_heat": 0.8}], "heat_capacity_weighted_anharmonic_linewidth_percent_of_frequency": 2.3, "cubic_forces_at_classical_thermal_displacements_percent_of_harmonic": 19, "four_phonon_percent_of_heat_carrying_phonons_scattering": 12, "tunnelling_percent_of_conductivity": 2}, "structure": {"cell": {"a": 3.426, "c": 20.675}, "sites": [["Lu", "3a", 0, 0, 0], ["Bi", "3b", 0, 0, 0.5], ["O", "6c", 0, 0, 0.3846]], "relaxed_in": "r²SCAN", "starting_structure": "a calculated one from the Alexandria database"}, "ground_state": {"method": "r²SCAN", "program": "dft", "energy_above_hull_meV_per_atom": 114, "magnetic_order": "none"}, "notes_on_the_results": {"notes": ["The conductivity would be 17% higher without four-phonon scattering, and 1% lower in the relaxation-time approximation.", "Our own correction for the longest sound waves, which phono3py's mesh samples poorly, gives 5% of the conductivity.", "By the fitted force constants, the lowest optical mode at Γ is 53 cm⁻¹, moving the atoms mostly perpendicular to c, with 50% of its kinetic energy on Bi and 46% on Lu; and the lowest mode of the waves that double the cell, at q = (1/2, 0, 1/2), is 26 cm⁻¹, moving the atoms mostly perpendicular to c, with 100% of its kinetic energy on Bi. Under 40 cm⁻¹ the fit can be off by tens of cm⁻¹, and can hide a weak instability. A mode can be low because its atoms are heavy, so these shares needn't show which atom is held most loosely.", "A separate calculation of its harmonic spectrum, by frozen waves, found no imaginary mode at its own wavevectors."]}, "run_times": {"this_property": ["Drawing of randomly displaced supercells: 1 s on 4 vCPUs (AMD EPYC).", "r²SCAN single point, 112 runs: from 11 s (16 atoms, 5×5×5 k-mesh) to 75 s (32 atoms, 100 k-points) on 16 vCPUs (AMD EPYC), summing to 70 min.", "phono3py and FourPhonon, phonon Boltzmann transport with three-phonon scattering and randomly sampled four-phonon processes, after a fit of force constants to given forces (4 atoms, 3,969 three-phonon q-points): 5.0 min on 16 vCPUs (AMD EPYC).", "Together these used 20 vCPU-hours."]}}